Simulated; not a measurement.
{"formula": "Ba4CaCu2V4F28", "space_group": "C2", "property": "magnetic ground state among collinear orders", "method": {"name": "r²SCAN+U (U = 1 eV on V)", "program": "dft", "known_error": "On oxides and halides with a U in our tests, it told rightly whether a magnet has a net moment or is an antiferromagnet in 158 of 184, missed measured ordered moments by 0.3 μB on average, and gave an order to 10 of 11 that really have none. Its competing phases and elements may have used any of our builds. Put on one zero, their energies agreed within 0.13 meV per atom in nine of ten, but about one magnetic run in fifty ended in another state."}, "notes": ["The moments are spins alone, and a site's is that within a sphere whose radius is about 0.4 of its atom's shortest bond.", "A label such as V1 counts that element's sites, in the structure's order."], "caution": "Some of these results are doubtful; see the notes after them.", "structure": {"cell": {"a": 13.881, "b": 5.339, "c": 14.839, "beta": 92.15}, "sites": [["Ba", "4c", 0.1841, 0, 0.371], ["Ba", "4c", 0.1871, 0.1314, 0.8724], ["Ca", "2a", 0, 0.6378, 0], ["Cu", "4c", 0.0072, 0.5559, 0.2527], ["V", "4c", 0.1219, 0.0295, 0.6288], ["V", "4c", 0.1227, 0.0803, 0.1235], ["F", "4c", 0.0037, 0.1158, 0.5948], ["F", "4c", 0.0068, -0.0137, 0.9058], ["F", "4c", 0.0488, 0.4958, 0.8632], ["F", "4c", 0.068, 0.6229, 0.3618], ["F", "4c", 0.0866, 0.2594, 0.2347], ["F", "4c", 0.0753, 0.8569, 0.7315], ["F", "4c", 0.1214, 0.3544, 0.0398], ["F", "4c", 0.1408, 0.7481, 0.5641], ["F", "4c", 0.1413, 0.7927, 0.2003], ["F", "4c", 0.1324, 0.3237, 0.7025], ["F", "4c", 0.16, 0.8561, 0.0233], ["F", "4c", 0.1799, 0.2082, 0.537], ["F", "4c", 0.2432, 0.9709, 0.6811], ["F", "4c", 0.2453, 0.6491, 0.8483]], "relaxed_in": "r²SCAN+U (U = 1 eV on V)", "starting_structure": "a calculated one from the Materials Project"}, "values": {"magnetic_order": "ferrimagnetic", "kind_of_order_is_decided_in_this_method": false, "net_moment_μB_per_formula_unit": 4.0, "magnetisation_T": 0.085, "site_moments_μB": {"Cu": -0.74, "V1": 0.76, "V2": 1.5, "F3": -0.05, "F4": -0.07, "F5": -0.03}, "list_of_orders": [{"order": "spins opposed in all of the Cu–V1 pairs at 3.60 Å, all of the Cu–V2 pairs at 3.61 Å, none of the V2–V2 pairs at 4.91 Å, all of the V1–V1 pairs at 5.00 Å and all of the Cu–V1 pairs at 5.38 Å", "energy_meV_per_magnetic_atom": -14.8}, {"order": "the ground state's order (spins opposed in all of the Cu–V1 pairs at 3.60 Å, all of the Cu–V2 pairs at 3.61 Å, none of the V2–V2 pairs at 4.91 Å, none of the V1–V1 pairs at 5.00 Å and all of the Cu–V1 pairs at 5.38 Å)", "energy_meV_per_magnetic_atom": -14.7}, {"order": "spins opposed in all of the Cu–V1 pairs at 3.60 Å, all of the Cu–V2 pairs at 3.61 Å, all of the V2–V2 pairs at 4.91 Å, all of the V1–V1 pairs at 5.00 Å and all of the Cu–V1 pairs at 5.38 Å", "energy_meV_per_magnetic_atom": -14.7}, {"order": "parallel spins", "energy_meV_per_magnetic_atom": 0}]}, "ground_state": {"method": "r²SCAN+U", "program": "dft", "energy_above_hull_meV_per_atom": 23}, "notes_on_the_results": {"notes": ["By their coarse meshes of k-points, the list's energies can be several meV off.", "The crystal's relaxation moved far from the starting structure.", "The magnetic order is undecided, since the lowest states are too close to rank with confidence. One of them has opposed spins and no net moment, and the values are for another. Spins are opposed in all of the Cu–V2 pairs at 3.60 Å and in all of the Cu–V1 pairs at 3.60 Å.", "This is the lowest state found from 47 collinear starts. The list's distances and energies, per Cu or V atom, are from rougher runs with fewer k-points, on the structure relaxed from parallel spins. With the two compared states relaxed and with the full k-points, this state lies 15.6 meV per Cu or V atom below parallel spins. The list leaves out further states, from −14.7 up.", "The electrons with a U may settle in several states, and this is the lowest that a search found in this cell.", "The crystal has moments on Cu, which has no U, and in our tests on such compounds the gap in r²SCAN+U was typically a third of HSE06's."]}}